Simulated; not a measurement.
{"formula": "HfZnAl2", "space_group": "P4/mmm", "property": "relaxed structure and formation energy", "method": {"name": "r²SCAN", "program": "dft", "known_error": "On alloys and other crystals with few anions or none in our tests, it missed measured formation enthalpies by 0.05 eV per atom and volumes by 1.5% on average. Its competing phases and elements may have used any of our builds. Put on one zero, their energies agreed within 0.13 meV per atom in nine of ten, but about one magnetic run in fifty ended in another state."}, "notes": ["A learned potential took the relaxation's first steps, and DFT finished it. No distortion of lower symmetry was looked for, except any that an order of spins or orbitals brings, so the crystal may be unstable against one.", "The values with spin–orbit coupling rest on a further run, with no atom moved. All the others leave it out.", "The hull is built from a list of measured and predicted phases of these elements, in the same method. Most of those were relaxed by a learned potential and then loosely by DFT, which in a few left the potential's cell as it was.", "In our tests the cohesive energies of 22 transition metals missed by 0.4 eV per atom on average, and a compound carries its elements' errors in proportion.", "The states at the Fermi level are averaged over about 0.1 eV.", "The formation energy is relative to hcp Hf, hcp Zn and fcc Al.", "Our list of phases has no other structure of this formula, so none was compared.", "The relaxed crystal is itself among the listed phases, one from the Materials Project."], "values": {"formation_energy_eV_per_atom": -0.424, "energy_above_hull_meV_per_atom": 0, "cohesive_energy_eV_per_atom": 4.18, "band_gap_eV": 0.0, "states_at_fermi_level_per_eV_per_atom": 0.24, "unenhanced_sommerfeld_coefficient_mJ_per_K2_per_mol_of_atoms": 0.56, "density_g_per_cm3": 7.56, "volume_Å3_per_atom": 16.34, "magnetic_order": "none", "formation_energy_with_spin_orbit_eV_per_atom": -0.423, "band_gap_with_spin_orbit_eV": 0.0, "states_at_fermi_level_with_spin_orbit_per_eV_per_atom": 0.24, "dimensions_of_bonding": 3, "is_polar": false, "nearest_neighbours_Å": {"Hf–Al": 2.84, "Zn–Al": 2.84}, "neighbours": {"Hf": "8 Al at 2.84 Å and 4 Zn at 2.86 Å [cuboctahedron]", "Zn": "8 Al at 2.84 Å and 4 Hf at 2.86 Å [cuboctahedron]", "Al": "4 Hf at 2.84 Å, 4 Zn at 2.84 Å and 4 Al at 2.86 Å [cuboctahedron]"}, "shortest_distances_of_other_pairs_Å": {"Hf–Hf": 4.0, "Zn–Zn": 4.0}, "lowest_mixture_of_other_formulas": [{"formula": "Hf2Zn3Al3", "space_group": "Pmmm", "share_of_atoms": 0.667, "formation_energy_eV_per_atom": -0.4, "structure_is_from": "OQMD"}, {"formula": "HfAl3", "space_group": "I4/mmm", "share_of_atoms": 0.333, "formation_energy_eV_per_atom": -0.439, "structure_is_from": "the Materials Project"}], "energy_above_that_mixture_meV_per_atom": -11}, "structure": {"cell": {"a": 4.044, "c": 3.997}, "sites": [["Hf", "1a", 0, 0, 0], ["Zn", "1c", 0.5, 0.5, 0], ["Al", "2e", 0, 0.5, 0.5]], "relaxed_in": "r²SCAN", "before_relaxation": {"source": "a calculated one from the Materials Project", "space_group": "P4/mmm", "cell": {"a": 4.039, "c": 3.998}, "sites": [["Hf", "1a", 0, 0, 0], ["Zn", "1c", 0.5, 0.5, 0], ["Al", "2e", 0, 0.5, 0.5]]}}, "notes_on_the_results": {"notes": ["No lower state came from starting with parallel spins."]}, "run_times": {"relaxation_and_ground_state": ["The learned potential PET-MAD, first guess at the structure, which DFT may not use (4 atoms): 13 s on 4 vCPUs (AMD EPYC).", "r²SCAN single point, 4 runs (4 atoms): from 3 s (432 k-points, light settings) to 6 s (432 k-points, spin-polarised, light settings) on 4 vCPUs, summing to 18 s.", "r²SCAN relaxation, 2 runs (4 atoms, 5 steps): 9 s (588 k-points) and 22 s (3,168 k-points) on 4 vCPUs.", "r²SCAN single point with band energies (4 atoms, 640 k-points, bands at 307 k-points): 8 s on 4 vCPUs (Intel Xeon Platinum 8488C).", "r²SCAN single point with density of states (4 atoms, 2,000 k-points): 14 s on 4 vCPUs (Intel Xeon Platinum 8488C).", "r²SCAN+SOC single point with density of states (4 atoms, 2,000 k-points): 16 s on 4 vCPUs (Intel Xeon 6975P-C).", "Together these used 6.7 vCPU-minutes."]}}